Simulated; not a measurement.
{"formula": "Si2BP", "space_group": "I-42d", "property": "lattice thermal conductivity", "of": {"temperature_K": 300}, "method": {"name": "the phonons' Boltzmann equation with three-phonon, four-phonon and isotope scattering, and wave-like tunnelling between branches, on forces from r²SCAN", "program": "The DFT code, phono3py 4.13 and FourPhonon 1.3, with our own scripts for the force constants", "known_error": "In our test of r²SCAN near 300 K on 44 crystals that are bonded in three dimensions, it lay typically 13% above single crystals' measured values and 50% above polycrystals', and one in ten was off by a factor of 2."}, "notes": ["The crystal is taken as perfectly ordered, and any mixing of its elements on one kind of site, as in a solid solution, would usually lower the conductivity, and greatly if their masses differ widely.", "The conductivity is a mean over directions, for the perfect lattice as it is at 0 K, whether or not that survives to this temperature.", "The force constants were fitted to the forces in 140 randomly displaced supercells, with Born charges found by perturbation theory with r²SCAN.", "The strongest bonds set the cubic forces' share, which says little of a loosely held atom.", "The carriers' medians are weighted by the heat that each mode carries, and that of the free path needn't be the product of the other two. These medians follow whichever modes still carry the heat, so more scattering can raise them.", "Branches are counted from the lowest at each wavevector.", "The phonons' mesh has 1,210 wavevectors, and a listed mode's share of the heat is that of all its equivalent wavevectors together. The modes nearest Γ also stand for the longer waves that the mesh misses, so their shares, and those of the lowest frequencies, depend on the mesh.", "The grains' walls are taken to scatter every phonon. The values by axis within one grain have the bulk crystal's tunnelling.", "Wavevectors q are in the reciprocal axes of the conventional cell."], "structure": {"cell": {"a": 4.966, "c": 9.861}, "sites": [["Si", "8d", 0.2011, 0.25, 0.125], ["B", "4a", 0, 0, 0], ["P", "4b", 0, 0, 0.5]], "relaxed_in": "r²SCAN", "starting_structure": "a calculated one from the Alexandria database"}, "values": {"conductivity_W_per_m_K": 160, "conductivity_by_axis_W_per_m_K": {"a": 160, "b": 160, "c": 160}, "isotopically_pure_conductivity_W_per_m_K": 170, "conductivity_in_100_nm_grains_W_per_m_K": 41, "conductivity_by_axis_within_one_100_nm_grain_W_per_m_K": {"a": 44, "b": 44, "c": 37}, "frequency_below_which_heat_is_carried_in_100_nm_grains_cm-1": {"50%": 187, "90%": 355}, "percent_of_heat_by_the_lowest_three_branches_in_100_nm_grains": 54, "lattice_thermal_diffusivity_mm2_per_s": 85, "isochoric_heat_capacity_MJ_per_m3_K": 1.92, "heat_carriers": {"median_free_path_nm": 460, "median_speed_km_per_s": 5.3, "median_lifetime_ps": 81, "percent_of_heat_capacity_that_carries_half_the_heat": 1.9}, "frequency_below_which_heat_is_carried_cm-1": {"50%": 128, "90%": 254}, "percent_of_heat_by_frequency_cm-1": {"0 to 50": 11, "50 to 100": 25, "100 to 150": 27, "150 to 200": 21, "200 to 250": 6, "250 to 300": 4, "300 to 350": 3, "over 350": 3}, "percent_of_heat_by_branch": {"1": 36, "2": 22, "3": 25, "4": 2, "5": 3, "6": 2, "7 to 24": 11}, "modes_that_carry_the_most_heat": [{"branch": 1, "at": "q = (1/11, 0, 1/5)", "equivalent_wavevectors": 8, "frequency_cm-1": 49, "speed_km_per_s": 5.3, "lifetime_ps": 1000, "percent_of_heat": 6.3}, {"branch": 3, "at": "q = (1/11, 0, 0)", "equivalent_wavevectors": 4, "frequency_cm-1": 57, "speed_km_per_s": 9.3, "lifetime_ps": 470, "percent_of_heat": 4.9}, {"branch": 3, "at": "q = (0, 0, 1/5)", "equivalent_wavevectors": 2, "frequency_cm-1": 62, "speed_km_per_s": 9.1, "lifetime_ps": 480, "percent_of_heat": 2.8}, {"branch": 1, "at": "q = (1/11, 1/11, 0)", "equivalent_wavevectors": 4, "frequency_cm-1": 45, "speed_km_per_s": 5.2, "lifetime_ps": 860, "percent_of_heat": 2.5}, {"branch": 3, "at": "q = (1/11, 0, 1/5)", "equivalent_wavevectors": 8, "frequency_cm-1": 91, "speed_km_per_s": 9.5, "lifetime_ps": 100, "percent_of_heat": 2.0}, {"branch": 1, "at": "q = (2/11, 1/11, 1/5)", "equivalent_wavevectors": 16, "frequency_cm-1": 86, "speed_km_per_s": 5.5, "lifetime_ps": 140, "percent_of_heat": 1.4}, {"branch": 1, "at": "q = (2/11, 1/11, 2/5)", "equivalent_wavevectors": 16, "frequency_cm-1": 100, "speed_km_per_s": 4.5, "lifetime_ps": 240, "percent_of_heat": 1.4}, {"branch": 3, "at": "q = (1/11, 1/11, 1/5)", "equivalent_wavevectors": 8, "frequency_cm-1": 114, "speed_km_per_s": 10, "lifetime_ps": 76, "percent_of_heat": 1.4}], "heat_capacity_weighted_anharmonic_linewidth_percent_of_frequency": 0.19, "cubic_forces_at_classical_thermal_displacements_percent_of_harmonic": 13, "four_phonon_percent_of_heat_carrying_phonons_scattering": 4, "tunnelling_percent_of_conductivity": 0}, "ground_state": {"method": "r²SCAN", "program": "dft", "energy_above_hull_meV_per_atom": 38, "magnetic_order": "none"}, "notes_on_the_results": {"notes": ["The conductivity would be 4% higher without four-phonon scattering, and 1% lower in the relaxation-time approximation.", "Our own correction for the longest sound waves, which phono3py's mesh samples poorly, gives 10% of the conductivity.", "By the fitted force constants, the lowest optical mode at Γ is 215 cm⁻¹, moving the atoms mostly perpendicular to c, with 58% of its kinetic energy on Si and 39% on P; and the lowest mode of the waves that double the cell, at q = (1/2, 1/2, 0), is 163 cm⁻¹, moving the atoms mostly perpendicular to c, with 57% of its kinetic energy on Si and 34% on P.", "A separate calculation of its harmonic spectrum, by frozen waves, found no imaginary mode at its own wavevectors.", "The remaining notes are on the crystal's structure and ground state.", "At its size, the gap in r²SCAN is typically 20 to 40% too narrow, by our tests, and can be under half the real one."]}, "run_times": {"this_property": ["Drawing of randomly displaced supercells: 1 s on 4 vCPUs (Intel Xeon).", "r²SCAN single point, 90 runs: from 5 s (24 atoms, 18 k-points) to 27 s (40 atoms, 24 k-points) on 4 vCPUs, summing to 18 min.", "r²SCAN single point, 54 runs (40 atoms): from 3 s to 15 s (both of those: 12 k-points) on 16 vCPUs, summing to 6.3 min.", "r²SCAN DFPT permittivity and Born charges with their ground state (8 atoms, 400 k-points, further k-points of its own for the field's response): 11 s on 16 vCPUs (AMD EPYC).", "phono3py and FourPhonon, phonon Boltzmann transport with three-phonon scattering and randomly sampled four-phonon processes, after a fit of force constants to given forces (8 atoms, 1,210 three-phonon q-points): 3.5 min on 16 vCPUs (AMD EPYC).", "Together these used 3.8 vCPU-hours."]}}